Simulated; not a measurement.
{"material": "A free film of α (corundum, R-3c) Al2O3 with (10-10) faces, 4 layers of cations thick, at its crystal's own lattice, bare", "series": ["A free film of α (corundum, R-3c) Al2O3 with (10-10) faces, at its crystal's own lattice, bare. What changes is the thickness."], "method": "Plane-wave PAW DFT in VASP 6.6.1, with static nuclei and a 600 eV cutoff, on a neutral periodic film of Al16O24 with 14 Å of vacuum and a dipole correction. It was cut from the crystal's r²SCAN+rVV10 structure (indexed on a cell of 4.750, 4.750 and 12.963 Å at 90.0°, 90.0° and 120.0°), with a face of 4.750 × 12.963 Å at 90.0°. Energies are on a 2×1 k-mesh that is shifted off Γ. Levels are on a 4×2 one with Γ, which can miss a band's edge, and so are HSE06's energies, as differences from r²SCAN+rVV10's. One-shot HSE06 is HSE06's energy and levels on r²SCAN+rVV10's orbitals, without self-consistency. There is no vibrational energy, substrate or electrode. The learned potential PET-MAD, with an electrostatic term of ours, relaxed 1082 arrangements of a face on 3 cuts of the crystal, with the inside held, and then 121 whole films. It also relaxed 11 starts made from the forms that like films take at another thickness or strain, in a smaller cell or in a like compound. With steps from PET-MAD, r²SCAN+rVV10 relaxed 9 structures, and this is the lowest. The others ended +0.09, +0.18, +0.18, +1.78, +2.57, +2.57, +2.67 and +3.22 eV from it. One that only DFT keeps may have little or no barrier against leaving its phase. No larger cell was searched, and no other phase unless this film or a like one fell into it. Every atom was free, with no symmetry. The other functionals' values are single points on that structure and on its crystal's. By our own marks, a film keeps its phase if at most a twentieth of its middle layers' bonds break, as few are new, and as vectors they lie within 0.35 Å of the crystal's on average. A bond that moves by over 1.2 Å counts as broken.", "known_errors": ["r²SCAN+rVV10's bare surface energies, as means over Wulff shapes, against 17 measured on oxides, nearly all by calorimetry on powders: 28% off on average (our mark is 25%), and 7 are too large in size; the changes between them are 79% off (mark 50%), and 37 of 49 go the right way. This missed our marks. The measurements disagree too: monoclinic ZrO2 has 3.45 J/m² by its heat of solution (Radha et al., 2009), and 1.93 by that of adsorbing water (Drazin and Castro, 2015).", "r²SCAN+rVV10's shifts of the outer atoms, against 18 from diffraction on TiO2, Al2O3, MgO and ZnO: 64% off on average (our mark is 40%), and 12 are too large in size; 16 of 18 have the right sign. This missed our marks.", "The crystals' ionisation energies in HSE06, one-shot or self-consistent, against 9 from photoemission on oxides and GaN: 7% off on average (our mark is 10%), and 3 are too large in size; the changes between them are 71% off (mark 50%), and 24 of 27 go the right way. This missed our marks.", "A search with twice the effort, from another seed, found a lower form, by over 0.02 J/m², in 0 of 40 bare films that keep their phase. The largest gain was 0.00 J/m², or 0% of their mean surface energy.", "The records give the forms so found, but a film with no such start may have missed as much.", "In PBEsol, Quantum ESPRESSO's energies for each area differ from VASP's by 1.1% on average, in 82 of our bare films.", "On average over the 27 of our bare Al2O3 films that had both, one-shot HSE06 differs from self-consistent HSE06 by 0.2% in the energy for each area, +0.06 eV (+0.8%) in the ionisation energy and -0.01 eV (-0.2%) in the gap."], "doubts": ["Some of these results are doubtful; see the notes after them."], "thickness_at_the_crystal's_density_nm": 0.55, "r²SCAN+rVV10_phase": "Of the 48 bonds that its middle has as cut, it has broken 12, and it has made 2 new. As vectors they lie 0.90 Å from the crystal's. The coordination there is 4.7. So it has left its phase, as it was cut.", "energies": {"about": "The film's energy over that of its crystal, for the area of its two faces, so it's their mean.", "excess_energy_J_per_m2": {"r²SCAN+rVV10": 2.01, "r²SCAN": 1.761, "PBEsol": 1.706, "LDA": 2.013, "one-shot HSE06": 1.591, "spread_as_percent_of_the_main_value": 21}, "the_compound's_usual_phase": "α (corundum, R-3c)", "the_film's_energy_over_that_phase's_crystal_meV_per_cation": {"r²SCAN+rVV10": 965.3, "r²SCAN": 845.8, "PBEsol": 819.4, "LDA": 967.1, "one-shot HSE06": 764.1}}, "r²SCAN+rVV10_stress": {"about": "The film's stress beyond its crystal's, as the mean of its two faces. It's positive where a face would shrink, and x is along the cell's first axis.", "excess_stress_N_per_m": {"xx": 1.15, "yy": 7.82, "xy": 0.0}}, "levels_eV": {"the_top's_vacuum_over_the_bottom's": {"r²SCAN+rVV10": 0.0, "r²SCAN": 0.0, "PBEsol": 0.0, "LDA": 0.0}, "about_the_edges": "Against the vacuum beside each face. The film's own edges are its last filled and first empty levels, wherever in the film they lie.", "the_film's_own_edges": {"r²SCAN+rVV10": {"top": {"ionisation_energy": 7.2, "electron_affinity": 2.98}, "bottom": {"ionisation_energy": 7.2, "electron_affinity": 2.98}, "gap": 4.23}, "one-shot HSE06": {"top": {"ionisation_energy": 8.07, "electron_affinity": 2.84}, "bottom": {"ionisation_energy": 8.07, "electron_affinity": 2.84}, "gap": 5.24}}}, "r²SCAN+rVV10_structure": {"about": "Coordinations are Hoppe's effective ones, with their weighted bond lengths. An anion's charge is Bader's, with its hydrogens'. A face's anions are those down to 1.2 Å under its outer layer of cations.", "space_group_within_0.05_A": "P2_1", "its_cut_leaves_two_like_faces": true, "the_crystal": {"coordination": 5.8, "bond_A": 1.899, "bader_charge_e": 2.52, "anions": ["6 O on 4 cations at 1.91 Å, -1.68 e"]}, "layers_of_cations_from_the_top": {"coordination": [3.9, 4.7, 4.7, 3.9], "bond_A": [1.794, 1.877, 1.877, 1.794], "bader_charge_e": [2.49, 2.51, 2.51, 2.49]}, "spacings_between_them_A": [1.318, 1.698, 1.318], "their_changes_from_the_crystal's_percent": [-3.9, 23.9, -3.9], "each_face's_anions_and_any_foreign_ones_inside": {"top": ["2 O on 2 cations at 1.75 Å, -1.63 e", "6 O on 3 cations at 1.85 Å, -1.67 e"], "bottom": ["2 O on 2 cations at 1.75 Å, -1.63 e", "6 O on 3 cations at 1.85 Å, -1.67 e"]}, "cell_A": [[4.75, 0.0, 0.0], [0.0, 12.963, 0.0], [0.0, 0.0, 20.1]], "fractional_positions": {"O": "0.0521 0.8560 0.6516; 0.9302 0.3575 0.6460; 0.1704 0.6096 0.6210; 0.8634 0.1052 0.6165; 0.3713 0.9947 0.5804; 0.6469 0.7448 0.5775; 0.3239 0.2183 0.5705; 0.7329 0.5377 0.5598; 0.1921 0.4292 0.5401; 0.8497 0.9309 0.5376; 0.1892 0.7530 0.5302; 0.7830 0.2450 0.5260; 0.2829 0.5892 0.4740; 0.6891 0.0813 0.4699; 0.3498 0.9032 0.4624; 0.6921 0.4049 0.4598; 0.2330 0.2964 0.4402; 0.8238 0.6158 0.4295; 0.1468 0.0893 0.4225; 0.8714 0.8393 0.4195; 0.3634 0.7289 0.3835; 0.6703 0.2245 0.3790; 0.4295 0.4766 0.3541; 0.5523 0.9781 0.3484", "Al": "0.0247 0.9746 0.6109; 0.0035 0.4780 0.6103; 0.0001 0.7429 0.6071; 0.9828 0.2415 0.6029; 0.5710 0.1101 0.5552; 0.4398 0.6302 0.5550; 0.4983 0.8691 0.5423; 0.4428 0.3295 0.5164; 0.9427 0.5046 0.4835; 0.9983 0.9650 0.4577; 0.9398 0.2039 0.4450; 0.0710 0.7240 0.4448; 0.4826 0.5926 0.3971; 0.5000 0.0913 0.3929; 0.5034 0.3561 0.3896; 0.5248 0.8595 0.3890"}}, "notes_on_the_results": {"doubts": ["This film has left the phase that it was cut from, so its values are those of what it became, and its energy for each area isn't that phase's surface energy. "]}, "run_times": ["a crystal's r²SCAN+rVV10 relaxation in VASP, with steps from PET-MAD (10 atoms): 409 s on 8 vCPUs (AMD EPYC).", "a search of the faces with the learned potential PET-MAD, 4 runs (40 atoms): 190 to 629 s each on 16 vCPUs (AMD EPYC, Intel Xeon).", "a film's r²SCAN+rVV10 relaxation in VASP, with steps from PET-MAD, 12 runs (40 atoms): 399 to 2,257 s each on 16 vCPUs (AMD EPYC, Intel Xeon).", "relaxations with the learned potential PET-MAD, 3 runs (40 atoms): 63 to 71 s each on 8 vCPUs (AMD EPYC, Intel Xeon).", "a film's single points in VASP, in r²SCAN+rVV10, r²SCAN, PBEsol and the LDA, with Bader's charges by critic2 (40 atoms): 575 s on 16 vCPUs (Intel Xeon).", "a film's one-shot HSE06 single point in VASP, after one in r²SCAN+rVV10 (40 atoms): 657 s on 16 vCPUs (AMD EPYC).", "a crystal's single points in VASP, in r²SCAN+rVV10, r²SCAN, PBEsol and the LDA, with Bader's charges by critic2, 2 runs (10 atoms): 185 to 321 s each on 8 vCPUs (AMD EPYC).", "a crystal's one-shot HSE06 single point in VASP, after one in r²SCAN+rVV10 (10 atoms): 375 s on 16 vCPUs (AMD EPYC).", "a crystal's one-shot HSE06 single point in VASP, after one in r²SCAN+rVV10 (10 atoms): 212 s on 8 vCPUs (AMD EPYC).", "a crystal's r²SCAN+rVV10 relaxation in VASP, with steps from PET-MAD (10 atoms): 394 s on 16 vCPUs (Intel Xeon)."]}